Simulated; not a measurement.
{"step": "Ir(cyclo[C(CHCH3)CHCHCHCH])* → Ir* + cyclo[C(CHCH3)CHCHCHCH]*", "covered_by": "O*, 6 in the cell, or 5.8 a nm²", "face": "Ir(111)", "about": "Part of a network of reactions for the thermal atomic layer deposition of Ir on itself. The slab was cut from the crystal at rev-vdW-DF2's lattice (a = 3.859 Å), and is 11.1 Å thick, with its lowest 67% of atoms held. In rev-vdW-DF2's tests of this slab with Cl, CO and an adatom, a finer k-mesh than the energies' moved an energy of adsorption by up to 0.02 eV (1.0%), a wider cell (where the site was the same) by 0.05 eV (2.3%), and more held layers by 0.06 eV (2.9%), where the percentages are of those energies' mean size.", "method": "Plane-wave PAW DFT in our DFT code. rev-vdW-DF2 made the structures and vibrations, from starts that learned potentials proposed, and r²SCAN+rVV10, optB88-vdW and RPBE are single points on those structures. optB88-vdW is close kin to rev-vdW-DF2, so their agreement shows little. RPBE has no dispersion, so it binds large fragments too weakly, to the slab and to each other. A star marks what is adsorbed. Energies are electronic, with no zero-point energy unless they say so. PET-MAD ran with D3 dispersion. The slab is Ir96, with its lowest 64 atoms held, in a cell of 1.03 nm² by 30 Å, with a dipole correction. Its k-mesh is 2×2 shifted for structures and 3×3 shifted for energies, which are extrapolated from a Gaussian smearing of 0.2 eV. Each energy had a search for lower electronic states. rev-vdW-DF2's also tested for a magnet, and the other methods have spin only where it found one. In a bond or a structure the slab's atoms are marked (s) and the layer's (l), and z is from the slab's highest atom under the layer alone. Atoms count as bonded within 1.22 times the sum of their covalent radii plus 0.1 Å, and hollows of different stacking aren't told apart. Wavenumbers are with the slab held still, so by the reduced mass the stretch of a bond to one of its atoms is too low, by up to about half where that atom is much the lighter. The layer is held still too, so the stretch of a heavy atom's bond to one of its light atoms can be several times too low. The layer's copies are spectators, and whatever the equation names is added to them. Every structure has that same count, which stay whole on the slab but are arranged anew, and its energy is taken against the layer alone, as its own search arranged it, which needn't be the lowest way. What is added can squeeze the spectators into the rest of a small cell, which can cost more than on a wide face at this coverage. Only a metal atom that is added, bare or in a complex, may bond to spectators, and not if one of its ligands is their like. Any other bond to one counts as another species, and so as another step. Whether such a layer would form, or last at a process's temperature, isn't tested here. Each reactant and product is at its lowest found, in a cell of its own with the whole layer.", "the_layer_alone_in_rev-vdW-DF2": {"copies_by_their_bonds": {"O to 3 Ir": 6}}, "search": "The learned potential PET-MAD began 64 scans, tried tops in 112 further arrangements of the spectators, and refined the lowest. DFT tried 2 of its lowest paths, and a lower one may exist. Moves between sites, of the spectators too, are taken to be faster than the step.", "known_errors": ["Against 15 barriers of small molecules on Ru, Rh, Ir and NiAl, derived from measurements (three are those of functionals that match molecular beams, one of them RPBE), the mean absolute error was 0.41 eV (46% of the mean size) in rev-vdW-DF2, 0.50 (55%) in r²SCAN+rVV10, 0.35 (39%) in optB88-vdW and 0.16 (18%) in RPBE. On average rev-vdW-DF2 put the 7 from the gas 0.56 eV (77%) too low, the 5 splittings on the surface 0.29 eV (31%) too low and the 3 recombinations 0.28 eV (22%) too high. In rev-vdW-DF2, 29 differences between them of over 0.2 eV (0.87 on average) were 58% off, and 86% had the right sign. So rev-vdW-DF2 missed our pass mark (0.2 eV and 25%, with differences under 50% off and 85% right in sign). RPBE met it. Trends between faces are barely tested. No measured case had a halogen, a precursor or a large ligand, or was on Mo or a silicide.", "In all 26 whole reactions that were checked against tabulated enthalpies (of metal halides, carbonyls and RuO₄), all four methods put the way from the gaseous precursor to the film too far uphill, by a mean 1.6 to 1.9 eV a molecule (47% to 57% of the mean size). Their spread doesn't show this error, and how it's shared among the steps is unknown.", "That check is of clean faces. Among spectators only two values were checked, water's binding among O on Ru and CO's barrier to burning among O on Rh (with 0.44 of a layer, against the measured 0.5), and the mean absolute error was 0.18 eV (20% of the mean size) in rev-vdW-DF2, 0.33 (37%) in r²SCAN+rVV10, 0.18 (21%) in optB88-vdW and 0.27 (30%) in RPBE. These are too few for a pass.", "A lower arrangement may exist. A fragment that is no step's reactant has seldom had such a start.", "Of 161 random states and tops on covered faces, a search twice as long from another seed found one lower by over 0.1 eV for 29 (18%), by 1.12 eV at most, and only a higher one for 25. It found one for 1 of the 2 that had none.", "In 14 random cases with no spin in the narrower cells, VASP's r²SCAN+rVV10 gave the saddles' heights over their two ends within 0.008 eV of this program's on average (1.0% of their mean size), and 0.04 eV at worst."], "outcome": "On the lowest proposed path DFT couldn't converge this step's saddle, so the barrier is only an estimate, which may be too high or too low. The top is no stationary point: DFT relaxed it with its reacting coordinates held where PET-MAD's path was highest, and with springs on any other bond within the adsorbate that was about to part. ", "top_above_the_reactants_eV": {"clean": {"r²SCAN+rVV10": 1.29, "RPBE": 1.71}}, "top_above_the_products_eV": {"clean": {"r²SCAN+rVV10": 1.34, "optB88-vdW": 1.13}}, "reaction_energy_eV": {"covered": {"rev-vdW-DF2": -0.33, "r²SCAN+rVV10": -0.32, "optB88-vdW": -0.23, "RPBE": 0.42, "range": "0.75 eV, 231% of their mean size (0.10 eV without RPBE)", "signs": "differ, but only by RPBE's"}, "clean": {"rev-vdW-DF2": -0.03, "r²SCAN+rVV10": -0.05, "optB88-vdW": 0.04, "RPBE": 0.49}}, "in_rev-vdW-DF2": {"apart": {"Ir(cyclo[C(CHCH3)CHCHCHCH])*": "Ir to 3 Ir", "Ir*": "Ir to 3 Ir; Ir to a spectator's O (×2)", "cyclo[C(CHCH3)CHCHCHCH]*": "C to 1 Ir (×5)"}, "at_the_top": {"bonds_to_the_slab_Å": {"Ir1–Ir(s)": [2.54, 2.74, 2.75], "C6–Ir(s)": [2.19], "C9–Ir(s)": [2.16]}, "own_bonds_Å": {"C2–C6": 1.52, "Ir1–C8": 2.1, "C6–C8": 1.49, "C8–C9": 1.52, "Ir1–C11": 2.19, "C9–C11": 1.51, "Ir1–C13": 2.19, "C11–C13": 1.44, "Ir1–C15": 2.12, "C8–C15": 1.47, "C13–C15": 1.43}, "bader_charge_e": 0.2, "bader_charges_e": {"Ir1": 0.25, "C2": 0.01, "C6": -0.08, "C8": -0.03, "C9": -0.08, "C11": -0.07, "C13": -0.08, "C15": -0.1}, "work_function_eV": {"the_layer_alone": 6.13, "with_it": 4.59}, "wavenumbers_cm-1": "60 66 99 128 140 213 218 253 322 342 362 393 463 496 551 604 639 758 798 804 844 888 913 942 980 984 1014 1028 1047 1052 1123 1162 1188 1267 1302 1339 1348 1369 1408 1439 2864 2876 2887 2926 3049 3113 3126 3144", "to_the_nearest_spectators_Å": ["H12–O(l) 2.48", "H5–O(l) 2.59", "Ir1–O(l) 3.22"]}}, "notes": ["The two faces' tops are bound in unlike ways, so their difference includes a change of path."], "run_times": ["a search for a fragment's layers with the learned potential PET-MAD (114 atoms): 1,346 s on 16 vCPUs (AMD EPYC).", "anneals by molecular dynamics, and relaxations with a learned potential, and not DFT (102 atoms): 136 s on one shared H100.", "relaxations with a learned potential, and not DFT (102 atoms): 1 s on one shared H100.", "rev-vdW-DF2 relaxation of a slab in our DFT code, 4 runs (102 atoms): 75 to 103 s each on 16 vCPUs (AMD EPYC).", "rev-vdW-DF2 single point on a slab in our DFT code, with a search for lower electronic states, 4 runs (102 to 118 atoms): 47 to 1,497 s each on 16 vCPUs (AMD EPYC, Intel Xeon).", "a search for a fragment's poses with the learned potential PET-MAD (112 atoms): 1,034 s on 16 vCPUs (AMD EPYC).", "a search for a step's saddles with the learned potential PET-MAD, 2 runs (112 to 118 atoms): 2,083 to 6,590 s each on 16 vCPUs (AMD EPYC).", "a search for a fragment's poses among spectators with the learned potential PET-MAD (118 atoms): 526 s on 16 vCPUs (Intel Xeon).", "rev-vdW-DF2 search for a saddle and its ends in our DFT code, with the learned potential PET-MAD choosing the steps (118 atoms): 17,134 s on 16 vCPUs (Intel Xeon).", "r²SCAN+rVV10 single point on a slab in our DFT code, with a search for lower electronic states, 2 runs (102 to 118 atoms): 536 to 607 s each on 16 vCPUs (Intel Xeon).", "optB88-vdW single point on a slab in our DFT code, with a search for lower electronic states, 2 runs (102 to 118 atoms): 97 to 120 s each on 16 vCPUs (AMD EPYC).", "RPBE single point on a slab in our DFT code, with a search for lower electronic states, 2 runs (102 to 118 atoms): 74 to 148 s each on 16 vCPUs (AMD EPYC, Intel Xeon).", "rev-vdW-DF2 force constants of an adsorbate by finite differences in our DFT code, 3 runs (118 atoms): 1,175 to 2,094 s each on 16 vCPUs (AMD EPYC, Intel Xeon)."]}